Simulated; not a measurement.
{"formula": "Pd2TiIn", "space_group": "Fm-3m", "property": "relaxed structure and ground state", "method": {"name": "r²SCAN+D3", "program": "dft", "in_general": "The crystal is relaxed with density functional theory in a plane-wave PAW code, using r²SCAN+D3, with spin. That is r²SCAN, a meta-GGA functional, with the D3(BJ) correction for dispersion forces. DFT starts from a learned potential's guess (PET-MAD or PET-OMat) where that lies near the starting structure, and from the starting structure too where the guess goes far. A few collinear magnetic orders are tried wherever a moment survives, and the relaxation keeps the starting symmetry unless such an order lowers it. All this is at 0 K, for perfectly ordered crystals, without zero-point energy, spin–orbit coupling or a Hubbard U. D3 adds an attraction between pairs of atoms, whose strength goes by their elements and their numbers of neighbours. It is used with Becke–Johnson damping and without its three-body term. D4 has one, but its pair terms differ too, since they depend on charges and have other fitted numbers. In the binding between layers, chains or molecules, that difference outweighed the triples in about half of 38 crystals that we compared. For some elements the pairs' strength can change abruptly with the number of neighbours, which put steps of up to 75 meV per atom in the energies of their measured crystals as we scaled the cells. Such steps turned up with Cr, Mn, Fe, Co, Ni, Ge, Mo, Tc, Ru, Pd, In, Sn, W, Re, Tl and Pb, though seldom with some of them."}, "notes": ["The dispersion term of r²SCAN+D3 can change abruptly with an atom's number of neighbours. As we scaled measured crystals' cells, this put steps of up to 2 meV per atom in the energies of some with Pd, and of up to 5 meV per atom in the energies of some with In. We didn't check this crystal or its elements' references for such a step. One could make its cell and energy wrong."], "structure": {"cell": {"a": 6.364}, "sites": [["Pd", "8c", 0.25, 0.25, 0.25], ["Ti", "4a", 0, 0, 0], ["In", "4b", 0.5, 0.5, 0.5]], "relaxed_in": "r²SCAN+D3", "starting_structure": "a calculated one from the Materials Cloud three-dimensional crystals database, as copied in the data set Massive Atomic Diversity", "before_relaxation": {"space_group": "Fm-3m", "cell": {"a": 6.359}, "sites": [["Pd", "8c", 0.25, 0.25, 0.25], ["Ti", "4a", 0, 0, 0], ["In", "4b", 0.5, 0.5, 0.5]]}}, "values": {"volume_Å3_per_atom": 16.11, "density_g_per_cm3": 9.68, "formation_energy_eV_per_atom": -0.633, "band_gap_eV": 0.0, "magnetic_order": "none"}, "notes_on_the_results": {"notes": ["Relaxed Pd₂TiIn: space group Fm-3m, 4 atoms in the primitive cell, 16.11 Å³ per atom, 9.68 g/cm³", "Neighbours: Pd has 4 In at 2.76 Å, 4 Ti at 2.76 Å and 6 Pd at 3.18 Å. Ti has 8 Pd at 2.76 Å and 6 In at 3.18 Å. In has 8 Pd at 2.76 Å and 6 Ti at 3.18 Å.", "Formation energy: −0.633 eV per atom, from fcc Pd (space group Fm-3m, ferromagnetic in r²SCAN+D3, unlike the real metal; the moments lower it by about 10 meV per atom), ω-Ti (space group P6/mmm; r²SCAN+D3 puts this form 22 meV per atom lower than hcp Ti) and fcc In (space group Fm-3m, not its usual form).", "Magnetism: no moments. No lower state came from starting with parallel or opposed spins. The first, coarse run had moments, which died in the relaxation.", "Band gap (r²SCAN+D3): none, so it is a metal. The density of states at the Fermi level, averaged over about 0.1 eV, is 0.83 per eV per atom."]}, "run_times": {"this_calculation": ["r²SCAN+D3 single point, 7 runs: from 4 s (4 atoms, 5×5×5 k-mesh, spin-polarised) to 9 s (8 atoms, 256 k-points, spin-polarised, light settings) on 4 vCPUs, summing to 42 s.", "r²SCAN+D3 relaxation, 3 runs (4 atoms, 4 steps): from 6 s (8×8×8 k-mesh, spin-polarised) to 16 s (15×15×15 k-mesh) on 4 vCPUs, summing to 34 s.", "r²SCAN+D3 single point with band energies (4 atoms, 9×9×9 k-mesh, bands at 132 k-points): 5 s on 4 vCPUs (AMD EPYC).", "s-dftd3, D3 dispersion energies at several volumes (4 atoms): 1 s on 4 vCPUs (AMD EPYC).", "Together these used 5.5 vCPU-minutes."]}}